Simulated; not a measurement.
{"formula": "Rb2CuTaSe4", "space_group": "Fddd", "property": "point defect", "of": {"defect": "N on Se's site"}, "method": {"name": "HSE06 supercell at one k-point, with the atoms held where r²SCAN+rVV10 left them after a search in PBEsol, and corrected for its size", "program": "VASP 6.6.1, with our DFT code for the band gap and the permittivities, and pydefect 0.10.1 for the correction", "known_error": "Only two deep acceptors' levels were checked, which were 0.06 and 0.13 eV deeper than measured; it binds localised holes less deeply than our study in r²SCAN, by up to 2 eV in the widest gaps."}, "notes": ["Charges from +1 to −1 were calculated, in a supercell of 48 atoms whose images lie 11.0 Å apart. There, at one mean-value k-point, away from Γ, VASP relaxed ten defect structures with PBEsol, and then, with r²SCAN+rVV10, the best at each charge that the defect held. A relaxation stops, often at its first step in the second functional, once it is predicted to gain under 4 meV more in the first or 8 meV in the second, and that gain is counted. One that runs out of steps may have up to 50 meV left. The size correction (after Kumagai and Oba) uses a static permittivity of 6.3 to 7.5 by axis.", "Only the nearest neighbours are listed, so longer bonds may be left out.", "The remaining notes are on the crystal's structure and ground state.", "r²SCAN+rVV10 puts Cu's and Ag's filled d levels too high, so such a compound's gap is typically 0.6 to 1.1 eV too narrow, and can close."], "caution": "Some of these results are doubtful; see the notes after them.", "structure": {"origin_choice": 2, "cell": {"a": 5.737, "b": 13.816, "c": 24.436}, "sites": [["Rb", "16g", 0.125, 0.125, 0.4457], ["Cu", "8a", 0.125, 0.125, 0.125], ["Ta", "8b", 0.125, 0.125, 0.625], ["Se", "32h", 0.1198, 0.2747, 0.9314]], "relaxed_in": "r²SCAN+rVV10", "starting_structure": "a measured one from the Crystallography Open Database"}, "values": {"host_band_gap_eV": 2.91, "stable_charges": [0, -1], "further_charges_may_be_stable": true, "transition_levels": [{"charges": "0/-1", "above_valence_band_eV": 0.92, "below_conduction_band_eV": 1.99}]}, "ground_state": {"method": "r²SCAN+rVV10", "program": "our DFT code", "energy_above_hull_meV_per_atom": 0, "magnetic_order": "none"}, "notes_on_the_results": {"notes": ["VASP then ran HSE06 on three of the defect's structures and on the perfect cell, with the atoms held. Those are the states that were stable in r²SCAN or might become so, and the hybrid hasn't tested any other charge. The valence-band top is the perfect cell's highest level, moved by r²SCAN's step from its k-point to the true top, and the gap of 2.9 eV is HSE06's by our DFT code. These values leave out spin–orbit coupling, which narrows the ground state's gap by 0.04 eV.", "As the Fermi level rises through the gap, the defect's charge goes from 0 to −1. (0/−1) lies 0.92 eV above the valence-band top and 1.99 eV below the conduction-band bottom. No positive state was found to be stable in the gap (but no starting structure put a second hole into the first one's distortion).", "Counting from the valence-band top, the study from r²SCAN+rVV10's energies, in the same gap, has (0/−1) at 1.24 eV. That study's energy at a charge of 0 isn't plain r²SCAN's, whose self-interaction tends to spread a carrier. The trapped hole's energy is taken from its orbital, as calculated in the same structure without that carrier.", "At a charge of −1, it has 1 Ta at 1.82 Å and 1 Cu at 2.01 Å, where Se had 1 Ta at 2.41 Å and 1 Cu at 2.44 Å, and lies 0.6 Å off the site. At a charge of 0, with one unpaired electron and 80% of the atoms' spin on one Cu, one Se and one N, it has 1 Ta at 1.82 Å and 1 Cu at 1.93 Å, where Se had 1 Ta at 2.41 Å and 1 Cu at 2.44 Å, and lies 0.7 Å off the site.", "At a charge of −1, HSE06 leaves a force of 0.7 eV/Å, net of any in the perfect cell, on an atom, so that state might gain up to some tenths of an eV by relaxing. With self-interaction taken out, the study in r²SCAN traps a hole 1.24 eV from the valence-band top, at a charge of 0. Methods can differ by half an eV or more on such a carrier, even on one structure.", "At a charge of +1 at least one starting structure didn't settle, or rearranged the whole cell, and is left out.", "HSE06 often makes so wide a gap too narrow, by a few tenths of an eV or, in the widest, by over 2 eV, so levels may lie further from one edge or both than is given, and one just inside the true gap may be missed."]}, "run_times": {"this_property": ["Our DFT code, r²SCAN single point, 2 runs (16 atoms): 17 s (20 k-points) and 29 s (80 k-points) on 4 vCPUs (AMD EPYC).", "Our DFT code, r²SCAN single point with band energies, 2 runs (16 atoms, 20 k-points): 12 s (bands at 27 k-points) and 17 s (bands at 64 k-points) on 16 vCPUs (AMD EPYC).", "Our DFT code, HSE06 single point with band energies (16 atoms, 24 k-points, bands at 4 k-points): 3.4 min on 16 vCPUs (Intel Xeon).", "Our DFT code, r²SCAN single point with band energies (16 atoms, 75 k-points, bands at 4 k-points): 32 s on 4 vCPUs (Intel Xeon).", "Our DFT code, r²SCAN DFPT Γ-point phonons, permittivity and Born charges with their ground state (16 atoms, 40 k-points, further k-points of its own for the field's response): 76 s on 16 vCPUs (Intel Xeon).", "pydefect, finite-size charge corrections, 15 runs: 2 to 3 s each on 4 vCPUs, summing to 37 s.", "Its runs, timed or not, include those on the perfect crystal, and the semilocal search for the defect's structures."]}}